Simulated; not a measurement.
{"formula": "Mg5Pt6In", "space_group": "Immm", "property": "plasma frequency and Fermi velocity", "method": {"name": "r²SCAN", "program": "The DFT code and BoltzTraP2 26.3.1", "known_error": "In our tests on 28 metals, its plasma frequencies missed the measured ones by 13% in the median and were mostly too high, most of all in the magnets Fe and FeSn, at 1.7 and 2.6 times the measured."}, "notes": ["BoltzTraP2 interpolated the bands from 3449 irreducible k-points. The sums over the Fermi surface are at 300 K, without spin–orbit coupling. The plasma frequency is Drude's, unscreened. All electrons are taken to have one mean free path λ, which isn't calculated. Correlations that make electrons heavier are left out."], "values": {"plasma_frequency_eV": 6.54, "rms_fermi_velocity_1e5_m_per_s": 11.6, "resistivity_times_mean_free_path_1e-16_ohm_m2": 13.6, "lowest_plasma_frequency_eV": 5.52, "highest_plasma_frequency_eV": 8.08, "resistivity_times_mean_free_path_along_best_axis_1e-16_ohm_m2": 8.95, "resistivity_times_mean_free_path_along_worst_axis_1e-16_ohm_m2": 19.2}, "structure": {"cell": {"a": 4.2, "b": 7.173, "c": 12.598}, "sites": [["Mg", "2a", 0, 0, 0], ["Mg", "4i", 0, 0, 0.3318], ["Mg", "4j", 0.5, 0, 0.1669], ["Pt", "4h", 0, 0.2551, 0.5], ["Pt", "8l", 0, 0.2478, 0.168], ["In", "2d", 0.5, 0, 0.5]], "relaxed_in": "r²SCAN", "starting_structure": "a calculated one from the Alexandria database"}, "ground_state": {"method": "r²SCAN", "program": "dft", "energy_above_hull_meV_per_atom": 0, "magnetic_order": "none"}, "notes_on_the_results": {"notes": ["The plasma frequency is 8.08 eV along b, 5.71 along a and 5.52 along c, with a root mean square of 6.54. On their own k-mesh, these sums have 0.19 states per eV and atom at the Fermi level.", "The resistivity times λ is 8.95 × 10⁻¹⁶ Ω m² along b, 17.7 along a and 19.2 along c, with a harmonic mean of 13.6."]}, "run_times": {"this_property": ["r²SCAN single point with band energies, 13 runs (12 atoms, 240 k-points): from 12 s (bands at 77 k-points) to 31 s (bands at 862 k-points) on 16 vCPUs (AMD EPYC), summing to 4.8 min.", "BoltzTraP2, band interpolation and Boltzmann transport, 4 runs (12 atoms, 5 bands): from 10 s (485 irreducible k-points) to 15 s (1,272 irreducible k-points) on 4 vCPUs (Intel Xeon), summing to 51 s.", "BoltzTraP2, band interpolation and Boltzmann transport (12 atoms, 5 bands, 3,449 irreducible k-points): 38 s on 32 vCPUs (AMD EPYC).", "Together these used 1.7 vCPU-hours."]}}